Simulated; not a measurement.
{"fragment": "Al(acac)I2", "formula": "AlC5H7O2I2", "abbreviations": {"acac": "acetylacetonate, C5H7O2"}, "face": "NiAl(110)", "about": "Part of a network of reactions for the thermal atomic layer deposition of NiAl on itself. The slab was cut from the crystal at rev-vdW-DF2's lattice (a = 2.881 Å), and is 6.2 Å thick, with its lowest 50% of atoms held and Al and Ni outermost. In rev-vdW-DF2 it had the lowest surface energy of 8 endings of 5 low-index faces that aren't polar, each in its smallest cell, at chemical potentials midway between those of the film's equilibria with its two neighbouring solids. In rev-vdW-DF2's tests of this slab with Cl, CO and an adatom, a finer k-mesh than the energies' moved an energy of adsorption by up to 0.02 eV (1.2%), a wider cell (where the site was the same) by 0.01 eV (1.1%), and more held layers by 0.04 eV (2.9%), where the percentages are of those energies' mean size.", "method": "Plane-wave PAW DFT. rev-vdW-DF2 made the structures and vibrations, from starts that learned potentials proposed, and r²SCAN+rVV10, optB88-vdW and RPBE are single points on those structures. optB88-vdW is close kin to rev-vdW-DF2, so their agreement shows little, and RPBE has no dispersion, so it binds large fragments too weakly. A star marks what is adsorbed. Each fragment is alone in its cell on a clean face, where a film that grows is crowded and rough. Energies are electronic, with no zero-point energy unless they say so. The slab is Al56Ni56, with its lowest 56 atoms held, in a cell of 1.64 nm² by 25 Å, with a dipole correction. Its k-mesh is 2×2 shifted for structures and 3×3 for energies, which are extrapolated from a Gaussian smearing of 0.2 eV. Each energy had a search for lower electronic states. rev-vdW-DF2's also tested for a magnet, and the other methods have spin only where it found one. Free molecules and solids were relaxed in rev-vdW-DF2 too, in cells and meshes of their own, and each method has one cutoff for them and the slab. Atoms count as bonded within 1.22 times the sum of their covalent radii plus 0.1 Å, and hollows of different stacking aren't told apart. Wavenumbers are with the slab held still, so by the reduced mass the stretch of a bond to one of its atoms is too low, by up to about half where that atom is much the lighter.", "search": "The learned potential PET-MAD relaxed 112 starts, which were made by docking it at random sites. It then tried 96 changes to the lowest. Another learned potential relaxed 144 more starts. DFT relaxed 4 of the proposed structures.", "known_errors": ["Against 9 binding energies of H, O and small molecules on Ru, Rh and Ir, derived from measurements, the mean absolute error was 0.33 eV (29% of the mean size) in rev-vdW-DF2, 0.49 (43%) in r²SCAN+rVV10, 0.33 (29%) in optB88-vdW and 0.29 (25%) in RPBE. In rev-vdW-DF2, all of them were too strong. RPBE's error is mostly that of NH₃ and two alkanes, which it binds too weakly or not at all. In rev-vdW-DF2, 7 differences between them of over 0.2 eV (0.61 on average) were 25% off, and 100% had the right sign. So rev-vdW-DF2 missed our pass mark (0.2 eV and 25%, with differences under 50% off and 85% right in sign). Trends between faces are barely tested. No measured case had a halogen, a precursor or a large ligand, or was on Mo or a compound.", "In all 26 whole reactions that were checked against tabulated enthalpies (of metal halides, carbonyls and RuO₄), all four methods put the way from the gaseous precursor to the film too far uphill, by a mean 1.6 to 1.9 eV a molecule (47% to 57% of the mean size). Their spread doesn't show this error, and how it's shared among the steps is unknown.", "A random 75 early fragments were searched again, about three times as hard and from another seed. In rev-vdW-DF2 that found a state over 0.1 eV lower (3% of a mean formation energy) in 6 of them, by at most 0.8 eV. The larger ones among them had had about 50 to 65 starts on PET-MAD, where later ones have 112."], "first_starts_that_became_something_else_on_PET-MAD": {"Al(acac)I* + I*": 69, "Al(acac)* + 2 I*": 10}, "adsorption_energy_eV": {"reaction": "Al(acac)I2(g) → Al(acac)I2*", "rev-vdW-DF2": -1.07, "r²SCAN+rVV10": -1.36, "optB88-vdW": -1.09, "RPBE": 1.37, "range": "2.73 eV, 223% of their mean size (0.29 eV without RPBE)", "signs": "differ, but only by RPBE's"}, "formation_energy_eV": {"reaction": "Al(solid) + 5 CH4(g) + 2 H2O(g) + 2 HI(g) → Al(acac)I2* + 9.5 H2(g)", "rev-vdW-DF2": 0.34, "r²SCAN+rVV10": 0.51, "optB88-vdW": -0.08, "RPBE": 3.88, "range": "3.96 eV, 329% of their mean size (0.59 eV without RPBE)", "signs": "differ"}, "desorption": {"about": "Whole, by detailed balance with an ideal gas, assuming that every collision sticks with no barrier, on 15 sites a nm². It may react sooner. The adsorbate's atoms vibrate harmonically on a rigid slab, with imaginary modes and those under 50 cm⁻¹ raised to that, which understates the entropy of what is loosely bound.", "°C": [200, 300, 400], "rev-vdW-DF2_zero_point_change_on_adsorbing_eV": -0.03, "free_energy_of_adsorption_at_10_Pa_eV": {"rev-vdW-DF2": [0.54, 0.89, 1.22], "r²SCAN+rVV10": [0.26, 0.6, 0.94], "optB88-vdW": [0.53, 0.87, 1.21]}, "log10_rate_constant_per_s": {"rev-vdW-DF2": [9.4, 11.4, 12.7], "r²SCAN+rVV10": [6.4, 8.9, 10.6], "optB88-vdW": [9.2, 11.2, 12.6], "range": [3.0, 2.5, 2.1]}, "unbound_at_this_structure_or_too_weakly_bound_for_a_rate_in": ["RPBE"]}, "in_rev-vdW-DF2": {"bonded": "C to 1 Al and 1 Ni; O to 1 Al (×2); C to 1 Ni (×2); I to 1 Ni", "bonds_to_the_slab_Å": {"C6–Ni(s)": [2.05], "C6–Al(s)": [2.53], "O7–Al(s)": [1.89], "C8–Ni(s)": [2.12], "C10–Ni(s)": [2.02], "O15–Al(s)": [1.97], "I17–Ni(s)": [2.87]}, "own_bonds_Å": {"C2–C6": 1.52, "Al1–O7": 1.81, "C6–O7": 1.49, "C6–C8": 1.49, "C8–C10": 1.44, "C10–C11": 1.51, "Al1–O15": 1.81, "C10–O15": 1.46, "Al1–I16": 2.5, "Al1–I17": 2.54}, "bader_charge_e": -1.35, "bader_charges_e": {"Al1": 2.32, "C2": 0.03, "C6": 0.2, "O7": -1.41, "C8": -0.17, "C10": 0.26, "C11": 0.03, "O15": -1.41, "I16": -0.7, "I17": -0.6}, "work_function_eV": {"clean": 4.87, "with_it": 4.53}, "d_band_centre_of_the_bonded_atoms_when_clean_eV": -1.54, "largest_move_of_a_slab_atom_Å": 0.34, "wavenumbers_cm-1": "31 32 34 53 70 104 109 127 163 212 225 247 256 278 282 301 340 357 372 411 432 504 540 592 626 710 722 732 872 913 980 995 1018 1028 1088 1148 1215 1350 1357 1376 1411 1415 1422 1430 2912 2915 2977 2987 2995 3000 3022", "poses_and_their_eV_above_it_on_the_structures_mesh": [["C to 1 Al and 1 Ni; O to 1 Al (×2); C to 1 Ni (×2); I to 1 Ni", 0.0], ["C to 1 Al; C to 1 Ni; O to 1 Al; I to 1 Ni", 0.08], ["C to 1 Ni (×2); O to 1 Al; I to 1 Ni", 0.31]], "structure_Å": "Al1 0.00 0.00 2.93; C2 -0.93 -3.43 2.87; H3 -0.75 -3.01 3.87; H4 -2.01 -3.51 2.70; H5 -0.51 -4.45 2.84; C6 -0.28 -2.57 1.79; O7 -0.85 -1.19 1.87; C8 1.20 -2.47 1.90; H9 1.66 -3.37 2.32; C10 2.07 -1.34 1.91; C11 3.34 -1.40 2.74; H12 4.07 -0.65 2.41; H13 3.81 -2.39 2.68; H14 3.08 -1.20 3.80; O15 1.53 0.02 1.97; I16 0.34 -0.56 5.34; I17 -1.18 2.23 2.63; Al(s) -0.89 -0.89 0.00; Ni(s) -0.60 -3.38 -0.06; Ni(s) 1.92 -1.93 -0.02; Al(s) 1.72 0.72 0.14; Ni(s) -0.69 1.64 -0.13"}, "run_times": ["a search for a fragment's poses with the learned potential PET-MAD (129 atoms): 1,535 s on 16 vCPUs (AMD EPYC).", "relaxations with a learned potential, and not DFT (129 atoms): 29 s on one shared H100.", "rev-vdW-DF2 relaxation of a slab, 5 runs (112 to 129 atoms): 39 to 434 s each on 16 vCPUs (AMD EPYC).", "rev-vdW-DF2 single point on a slab, with a search for lower electronic states, 4 runs (112 to 129 atoms): 30 to 623 s each on 16 vCPUs (AMD EPYC).", "r²SCAN+rVV10 single point on a slab, with a search for lower electronic states, 2 runs (112 to 129 atoms): 181 to 315 s each on 16 vCPUs (AMD EPYC).", "optB88-vdW single point on a slab, with a search for lower electronic states, 2 runs (112 to 129 atoms): 49 to 138 s each on 16 vCPUs (AMD EPYC).", "RPBE single point on a slab, with a search for lower electronic states, 2 runs (112 to 129 atoms): 39 to 99 s each on 16 vCPUs (AMD EPYC).", "rev-vdW-DF2 force constants of an adsorbate by finite differences in the DFT code, 3 runs (129 atoms): 995 to 1,651 s each on 16 vCPUs (AMD EPYC)."]}